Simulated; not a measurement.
{"formula": "Sr2CdGe2OS6", "space_group": "P-42_1m", "property": "relaxed structure and ground state", "method": {"name": "PBE0", "program": "dft", "in_general": "The crystal is relaxed with density functional theory in a plane-wave PAW code, using PBE0, a hybrid functional with a quarter of exact exchange, with spin. DFT starts from a learned potential's guess (PET-MAD or PET-OMat) where that lies near the starting structure, and from the starting structure too where the guess goes far. A few collinear magnetic orders are tried wherever a moment survives, and the relaxation keeps the starting symmetry unless such an order lowers it. All this is at 0 K, for perfectly ordered crystals, without zero-point energy, spin–orbit coupling, a Hubbard U or long-range dispersion forces. Here r²SCAN relaxes each crystal first and searches its magnetic orders. PBE0 then relaxes it again on a coarser k-mesh, and its energy is corrected to the usual mesh by the change that r²SCAN shows between the two. In HSE06, where we tested it, that leaves an error of about 2 meV per atom in an insulator, and up to 20 in a metal. Where both functionals give a crystal no moments and a gap of over 0.15 eV, and r²SCAN shows that the coarser mesh displaces its structure, that is corrected in the same way.", "caveats": ["PBE0 is meant for wide gaps. In our tests, those that it put under 5 eV were 0.5 eV too wide on average, though ZnO's and AgCl's were a little too narrow."]}, "values": {"volume_Å3_per_atom": 24.38, "density_g_per_cm3": 3.64, "formation_energy_eV_per_atom": -1.361, "band_gap_eV": 4.31, "least_direct_gap_eV": 4.37, "magnetic_order": "none"}, "structure": {"cell": {"a": 9.679, "c": 6.247}, "sites": [["Sr", "4e", 0.1565, 0.6565, 0.4877], ["Cd", "2a", 0, 0, 0], ["Ge", "4e", 0.3767, 0.8767, 0.0922], ["O", "2c", 0, 0.5, 0.7928], ["S", "4e", 0.3671, 0.8671, 0.7483], ["S", "8f", 0.0623, 0.1861, 0.737]], "relaxed_in": "PBE0", "starting_structure": "a measured one from the Crystallography Open Database", "before_relaxation": {"space_group": "P-42_1m", "cell": {"a": 9.608, "c": 6.208}, "sites": [["Sr", "4e", 0.1563, 0.6563, 0.4885], ["Cd", "2a", 0, 0, 0], ["Ge", "4e", 0.3757, 0.8757, 0.0952], ["O", "2c", 0, 0.5, 0.7896], ["S", "4e", 0.3658, 0.8658, 0.75], ["S", "8f", 0.0624, 0.1842, 0.734]]}}, "measured": ["The calculation began from the structure of COD 7245028 (Tian et al., RSC Advances, 2022, doi:10.1039/D2RA02605H)."], "notes_on_the_results": {"notes": ["Relaxed Sr₂CdGe₂OS₆: space group P-42_1m, 24 atoms in the primitive cell, 24.38 Å³ per atom, 3.64 g/cm³", "Neighbours: Sr has 1 O at 2.87 Å and 7 S at 3.04 to 3.31 Å. Cd has 4 S at 2.51 Å [CdS₄ tetrahedron, angles 98 to 115°]. Ge has 1 O at 1.83 Å and 3 S (1 at 2.15 and 2 at 2.21 Å) [GeOS₃ tetrahedron, angles 100 to 117°]. O has 2 Ge at 1.83 Å (134° apart) and 2 Sr at 2.87 Å. S1 has 1 Ge at 2.15 Å and 3 Sr (2 at 3.17 and 1 at 3.31 Å). S2 has 1 Ge at 2.21 Å, 1 Cd at 2.51 Å (Ge–S–Cd 110°) and 2 Sr at 3.04 and 3.08 Å. The shortest Ge–Ge distance is 3.37 Å, Sr–Ge 3.78 Å and Cd–Ge 3.88 Å.", "Formation energy: −1.361 eV per atom, from fcc Sr (space group Fm-3m), hcp Cd (space group P6_3/mmc), Ge (space group Fd-3m), O₂ molecules and orthorhombic S₈ (space group Fddd).", "Magnetism: no moments.", "r²SCAN had relaxed the crystal to 24.29 Å³ per atom.", "Band gap (PBE0): 4.31 eV, indirect, from Z to Γ. The least direct gap is 4.37 eV, at Γ. On this structure r²SCAN's gap is 2.92 eV, and its least direct gap is 2.99 eV. PBE0 is meant for wide gaps. In our tests, those that it put under 5 eV were 0.5 eV too wide on average, though ZnO's and AgCl's were a little too narrow."]}, "run_times": {"this_calculation": ["The learned potential PET-MAD, first guess at the structure, which DFT may not use (24 atoms): 12 s on 4 vCPUs (AMD EPYC).", "r²SCAN single point, 4 runs (24 atoms): from 9 s (8 k-points) to 81 s (16 k-points, spin-polarised) on 4 vCPUs, summing to 2.4 min.", "r²SCAN relaxation (24 atoms, 16 k-points, 5 steps): 24 s on 4 vCPUs (AMD EPYC).", "PBE0 relaxation (24 atoms, 8 k-points, 5 steps): 72 s on 16 vCPUs (AMD EPYC).", "r²SCAN single point with band energies, 2 runs (24 atoms, 16 k-points): 14 s (bands at 36 k-points) and 17 s (bands at 17 k-points) on 16 vCPUs (AMD EPYC).", "PBE0 single point with band energies (24 atoms, 16 k-points, bands at 2 k-points): 89 s on 16 vCPUs (AMD EPYC).", "Together these used 63 vCPU-minutes."]}}